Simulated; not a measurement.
{"material": "amorphous SiO₂/largely crystalline HfO₂ with an oxide layer of 75% Yb and 25% In", "family": "dipole layers between amorphous silica and largely crystalline hafnia", "design": {"dopant": "Yb", "codopant": "In", "share": 25}, "added_cations_1e14_per_cm2": {"In": 1.81, "Yb": 5.44}, "method": "Learned potentials made this structure. NEP89 quenched the two films, and PET-MAD relaxed them, and then, with every mass set to 25 u, melted the middle of the stack at 5000 K, held it at 3200 K for 4.5 ps, cooled it to 1400 K in 9 ps and then to 100 K, and relaxed it. r²SCAN in VASP at 420 eV (PAW, Γ point, dipole correction) then relaxed it for up to 12 steps, towards 0.12 eV/Å. Atoms tagged 0 stayed where the potentials put them, and those tagged 2 moved as one body. A threshold shift is the vacuum step of a blank, which is the same stack with a layer of HfO₂, less this stack's. The learned potential is poor for open 4f shells, so it melted Lu in place of Yb, and only the DFT relaxation tells the two apart. There Yb is trivalent, with its 4f electrons held in the core, so their levels are left out of the gap. Our DFT code has no PAW file of Eu, Gd or Yb with 4f in the core, so VASP calculated these cells. The undoped ones are our DFT code's.", "check_against_measurements": "This method missed its check: for six elements, differences between mean shifts were 0.32 V off, where 0.25 was allowed and predicting no change gives 0.44. That supports a large change's direction, and not its size. The other quantities are unchecked. No measured shift was compared for In. No measured shift was compared for Yb.", "limits": "There is no silicon channel, gate metal or fixed charge, and the layer was put at the interface by hand. The potentials have no explicit long-range electrostatics. PET-MAD's energies favour large dipoles more than r²SCAN's do, so it probably exaggerates differences between layers. The slab's free faces can set its gap. The melt's height is fixed by an assumed volume for each oxide, which the added thickness mostly repeats.", "note": "This is one small glass. Its step scatters from glass to glass by 0.6 to 1.2 V, depending on the layer, so only the mean of many is a prediction. A state's shares are of its weight inside VASP's PAW spheres, and another division would give other shares.", "zero_of_the_shifts": "The blank only adds HfO₂ to HfO₂, which should shift nothing, yet its vacuum step lies 0.26 ± 0.05 V from that of the stack with no layer, for an unknown cause. So the zero of these shifts is unsure by about that much, and those from the blank were mostly more negative than the measured ones. This layer's mean shift is negative from the blank and positive from the stack with no layer, so the calculation doesn't show which way it moves a threshold.", "threshold_shift_of_all_cells_V": {"mean": -0.165, "standard_error": 0.072, "cells": 125, "mean_from_the_stack_with_no_layer": 0.103}, "r2SCAN": {"vacuum_step_hafnia_less_silica_eV": -1.754, "slab_gap_eV": 3.044, "highest_filled_state_shares": {"O": 0.91, "Si": 0.01, "Hf": 0.02, "Yb": 0.07, "In": 0.0}, "lowest_empty_state_shares": {"O": 0.39, "Si": 0.03, "Hf": 0.05, "Yb": 0.05, "In": 0.47}, "threshold_shift_V": 0.064, "largest_force_left_eV_per_angstrom": 0.296, "dopants": {"In": {"effective_coordination_number": 4.63, "oxygen_bond_angstrom": 2.172, "share_of_its_oxygens_on_Si": 0.5, "share_of_its_oxygens_on_Hf": 0.5}, "Yb": {"effective_coordination_number": 5.1, "oxygen_bond_angstrom": 2.169, "share_of_its_oxygens_on_Si": 0.57, "share_of_its_oxygens_on_Hf": 0.43}}, "Si_O_Si_bridges": 40, "oxygens_on_one_Si": 16, "O_O_bonds": 0}, "structure_from_the_learned_potentials": {"cell_angstrom": [10.5, 10.5, 29.0], "elements": "O O O O O O O O O Si O O Si Si O Si Si Si O O O O O O O Si O O O O O Si O O O O O O O O O O Si Si Si O Si O O O Si O O O Si Si O O Si Si Si O Si O Si Si O O Si O Si Si O Hf O O O O O O O Hf Hf O O O Hf Hf O Hf O O O Hf Hf O Hf O O O Hf O O O O O O Hf O O O O Hf O O Hf O Hf Hf O O O O Hf O Hf O O O O O Hf O Hf Hf O Hf Hf O Hf O Hf O O O Yb O In O O O O Yb O O Yb O Yb Yb In O O O Yb", "tags": "10010001001010111010110111011000110111100011001000000010111011111011000022212112122111212112221111111212121121222111112212211211122222122122212211111111111111111111", "positions_angstrom": [[10.407, 2.029, 12.285], [7.977, 2.748, 6.881], [0.426, 9.484, 7.464], [4.643, 0.382, 12.914], [2.584, 2.646, 5.754], [4.185, 0.449, 6.215], [9.515, 9.741, 5.277], [1.723, 5.591, 9.948], [2.039, 4.202, 7.78], [7.746, 1.691, 8.077], [2.842, 8.679, 14.05], [6.371, 1.012, 7.62], [2.554, 0.432, 9.404], [0.568, 9.525, 5.837], [5.851, 1.932, 11.326], [5.416, 5.688, 9.655], [1.31, 6.227, 11.367], [9.56, 9.828, 8.251], [5.33, 9.734, 10.756], [1.297, 8.131, 5.34], [8.618, 6.35, 9.996], [3.08, 9.342, 9.438], [8.597, 4.931, 5.64], [8.445, 8.048, 11.91], [3.746, 1.2, 10.199], [9.15, 2.474, 13.212], [0.085, 3.268, 6.252], [8.652, 8.44, 16.526], [5.591, 5.226, 11.198], [8.351, 9.051, 7.496], [9.152, 0.88, 8.081], [5.559, 10.349, 6.873], [7.194, 2.642, 16.295], [0.325, 7.45, 11.029], [2.138, 6.81, 7.516], [1.284, 0.617, 10.46], [9.49, 9.083, 9.693], [2.497, 1.87, 12.594], [0.686, 5.202, 12.401], [9.245, 4.48, 8.224], [2.243, 1.184, 7.906], [7.773, 6.522, 7.591], [9.284, 7.714, 10.6], [3.218, 7.163, 13.534], [9.147, 3.828, 6.715], [1.614, 5.299, 5.457], [4.829, 0.694, 11.313], [8.038, 7.598, 5.254], [1.598, 0.23, 5.504], [6.657, 4.666, 8.851], [1.607, 3.85, 6.262], [4.051, 5.562, 8.774], [10.165, 6.702, 6.62], [6.602, 9.758, 5.733], [7.444, 1.919, 11.097], [1.216, 6.734, 6.18], [0.864, 10.247, 13.025], [4.839, 7.313, 13.437], [4.696, 8.85, 9.538], [2.69, 1.112, 6.337], [7.536, 7.837, 15.463], [2.647, 6.887, 12.064], [1.233, 1.126, 12.036], [5.34, 7.366, 9.756], [1.686, 9.807, 14.441], [8.066, 5.465, 8.771], [2.715, 6.114, 14.67], [7.68, 2.314, 9.556], [8.619, 6.443, 6.218], [5.19, 9.317, 8.105], [2.451, 5.576, 8.528], [8.099, 9.102, 5.884], [5.486, 3.96, 21.928], [4.016, 7.46, 23.316], [2.721, 2.213, 23.691], [3.996, 5.697, 20.129], [5.163, 9.21, 23.741], [5.248, 4.431, 14.426], [6.795, 7.311, 18.245], [8.016, 3.961, 21.738], [1.352, 3.852, 18.042], [6.603, 5.71, 22.219], [1.352, 2.213, 22.216], [1.573, 2.249, 20.032], [9.504, 0.703, 17.348], [10.164, 5.547, 16.149], [1.353, 9.212, 22.214], [0.192, 5.553, 18.069], [10.414, 2.21, 23.742], [2.804, 0.587, 19.537], [6.327, 4.119, 18.256], [2.722, 9.214, 23.688], [2.72, 5.716, 23.69], [4.016, 0.46, 23.318], [7.927, 3.9, 19.552], [4.054, 2.53, 19.254], [2.844, 4.061, 19.535], [1.32, 0.387, 18.152], [9.245, 3.774, 17.908], [8.08, 0.5, 11.454], [3.79, 4.547, 15.74], [2.766, 7.462, 21.731], [0.984, 7.529, 18.077], [5.161, 5.709, 23.741], [9.356, 2.079, 19.803], [7.971, 5.713, 23.695], [6.837, 2.182, 20.007], [5.519, 2.08, 17.813], [0.236, 3.962, 21.929], [6.857, 9.258, 20.106], [0.237, 7.462, 21.928], [10.415, 9.212, 23.741], [9.267, 7.461, 23.321], [9.312, 9.177, 19.197], [9.205, 5.882, 19.332], [5.357, 5.934, 18.711], [6.842, 5.681, 20.179], [10.45, 9.304, 17.379], [4.015, 3.959, 23.319], [8.016, 0.461, 21.737], [7.528, 9.056, 14.297], [7.972, 2.213, 23.696], [8.018, 7.46, 21.737], [0.174, 2.147, 18.358], [1.434, 5.685, 19.966], [6.604, 2.212, 22.221], [2.016, 9.242, 20.104], [4.348, 0.244, 18.396], [4.179, 7.745, 18.488], [2.766, 0.462, 21.732], [5.488, 0.462, 21.929], [9.269, 0.46, 23.32], [0.238, 0.461, 21.925], [1.351, 5.713, 22.215], [2.577, 7.399, 19.576], [5.163, 2.21, 23.746], [6.604, 9.211, 22.218], [8.121, 0.415, 19.61], [5.49, 7.46, 21.928], [9.266, 3.961, 23.323], [7.972, 9.214, 23.694], [8.111, 7.56, 19.666], [2.764, 3.962, 21.735], [10.413, 5.712, 23.744], [2.547, 0.439, 15.13], [5.643, 9.19, 17.747], [8.021, 3.035, 12.177], [6.11, 5.691, 13.095], [4.358, 2.692, 16.354], [0.574, 9.234, 15.46], [9.468, 3.634, 14.301], [7.638, 6.265, 14.859], [0.796, 4.834, 14.394], [2.327, 3.52, 14.942], [5.636, 0.196, 15.836], [5.277, 9.343, 14.263], [3.746, 5.087, 17.694], [8.991, 9.817, 12.814], [7.774, 0.682, 15.92], [8.298, 4.361, 15.936], [8.706, 1.158, 14.064], [6.949, 0.475, 18.007], [5.971, 8.0, 15.937], [3.718, 1.859, 14.305]]}, "structure_after_r2SCAN": {"cell_angstrom": [10.5, 10.5, 29.0], "elements": "O O O O O O O O O Si O O Si Si O Si Si Si O O O O O O O Si O O O O O Si O O O O O O O O O O Si Si Si O Si O O O Si O O O Si Si O O Si Si Si O Si O Si Si O O Si O Si Si O Hf O O O O O O O Hf Hf O O O Hf Hf O Hf O O O Hf Hf O Hf O O O Hf O O O O O O Hf O O O O Hf O O Hf O Hf Hf O O O O Hf O Hf O O O O O Hf O Hf Hf O Hf Hf O Hf O Hf O O O Yb O In O O O O Yb O O Yb O Yb Yb In O O O Yb", "tags": "10010001001010111010110111011000110111100011001000000010111011111011000022212112122111212112221111111212121121222111112212211211122222122122212211111111111111111111", "positions_angstrom": [[10.345, 2.118, 11.996], [7.977, 2.748, 6.881], [0.426, 9.484, 7.464], [4.562, 0.578, 12.701], [2.584, 2.646, 5.754], [4.185, 0.449, 6.215], [9.515, 9.741, 5.277], [1.591, 5.749, 9.863], [2.039, 4.202, 7.78], [7.746, 1.691, 8.077], [2.697, 8.816, 13.905], [6.371, 1.012, 7.62], [2.516, 0.422, 9.34], [0.568, 9.525, 5.837], [5.725, 2.171, 11.105], [5.422, 5.712, 9.64], [1.226, 6.362, 11.304], [9.56, 9.828, 8.251], [5.3, 9.846, 10.715], [1.297, 8.131, 5.34], [8.564, 6.35, 10.02], [3.065, 9.35, 9.438], [8.597, 4.931, 5.64], [8.121, 8.146, 11.846], [3.692, 1.286, 10.025], [9.208, 2.622, 13.046], [0.085, 3.268, 6.252], [8.607, 8.479, 16.543], [5.654, 5.308, 11.191], [8.351, 9.051, 7.496], [9.152, 0.88, 8.081], [5.559, 10.349, 6.873], [7.131, 2.836, 16.056], [0.112, 7.55, 11.19], [2.138, 6.81, 7.516], [1.231, 0.636, 10.333], [9.396, 9.138, 9.734], [2.452, 1.955, 12.465], [0.688, 5.267, 12.313], [9.245, 4.48, 8.224], [2.243, 1.184, 7.906], [7.773, 6.522, 7.591], [9.103, 7.757, 10.622], [3.232, 7.394, 13.313], [9.147, 3.828, 6.715], [1.614, 5.299, 5.457], [4.772, 0.875, 11.135], [8.038, 7.598, 5.254], [1.598, 0.23, 5.504], [6.657, 4.666, 8.851], [1.607, 3.85, 6.262], [4.051, 5.562, 8.774], [10.165, 6.702, 6.62], [6.602, 9.758, 5.733], [7.321, 2.033, 11.069], [1.216, 6.734, 6.18], [0.829, 10.364, 12.815], [4.83, 7.6, 13.038], [4.678, 8.875, 9.535], [2.69, 1.112, 6.337], [7.67, 8.083, 15.248], [2.566, 7.088, 11.884], [1.212, 1.238, 11.867], [5.326, 7.4, 9.761], [1.526, 9.896, 14.279], [8.066, 5.465, 8.771], [2.904, 6.247, 14.41], [7.749, 2.321, 9.551], [8.619, 6.443, 6.218], [5.19, 9.317, 8.105], [2.451, 5.576, 8.528], [8.099, 9.102, 5.884], [5.261, 4.363, 21.403], [3.792, 7.863, 22.79], [2.496, 2.616, 23.165], [3.736, 6.108, 19.627], [4.938, 9.613, 23.216], [5.86, 4.945, 14.509], [6.398, 7.808, 17.83], [7.791, 4.364, 21.213], [1.142, 4.198, 17.555], [6.378, 6.113, 21.694], [1.127, 2.616, 21.69], [1.337, 2.644, 19.538], [9.192, 0.957, 17.154], [10.146, 5.861, 15.72], [1.128, 9.615, 21.688], [-0.031, 5.903, 17.612], [10.189, 2.613, 23.217], [2.585, 0.988, 19.05], [6.169, 4.556, 17.777], [2.497, 9.618, 23.163], [2.495, 6.119, 23.164], [3.791, 0.863, 22.793], [7.75, 4.355, 19.05], [3.831, 2.874, 18.909], [2.625, 4.431, 19.021], [1.096, 0.802, 17.693], [9.07, 4.165, 17.457], [7.694, 0.545, 11.564], [4.048, 4.731, 15.367], [2.541, 7.865, 21.206], [0.794, 7.872, 17.681], [4.936, 6.112, 23.216], [9.109, 2.49, 19.371], [7.746, 6.116, 23.169], [6.612, 2.568, 19.451], [5.431, 2.401, 17.643], [0.011, 4.366, 21.404], [6.701, 9.658, 19.667], [0.012, 7.865, 21.403], [10.19, 9.615, 23.216], [9.042, 7.864, 22.796], [9.177, 9.538, 18.915], [8.926, 6.257, 18.83], [5.111, 6.325, 18.25], [6.599, 6.106, 19.676], [10.339, 9.614, 17.126], [3.79, 4.362, 22.794], [7.792, 0.865, 21.211], [7.867, 9.392, 14.222], [7.748, 2.617, 23.17], [7.793, 7.864, 21.211], [-0.076, 2.532, 17.943], [1.214, 6.036, 19.47], [6.379, 2.615, 21.696], [1.79, 9.636, 19.58], [4.119, 0.63, 17.912], [3.836, 8.054, 17.855], [2.541, 0.865, 21.207], [5.263, 0.865, 21.404], [9.044, 0.863, 22.794], [0.013, 0.865, 21.4], [1.126, 6.116, 21.69], [2.344, 7.773, 19.084], [4.938, 2.614, 23.22], [6.379, 9.614, 21.693], [7.947, 0.744, 19.089], [5.265, 7.864, 21.402], [9.041, 4.364, 22.797], [7.747, 9.617, 23.168], [7.846, 7.974, 19.126], [2.539, 4.365, 21.209], [10.188, 6.115, 23.218], [2.224, 0.566, 15.075], [5.214, 9.516, 17.012], [7.975, 3.134, 12.101], [6.39, 6.144, 12.875], [4.458, 2.882, 16.018], [0.271, 9.368, 15.158], [9.528, 3.777, 14.134], [7.887, 6.644, 14.461], [0.928, 4.909, 14.269], [2.612, 3.7, 14.547], [5.472, 0.29, 15.152], [5.741, 9.497, 13.496], [3.616, 5.278, 17.244], [9.115, 9.969, 12.602], [7.614, 0.934, 15.591], [8.005, 4.633, 15.456], [8.862, 1.288, 13.897], [6.638, 0.668, 17.556], [6.046, 8.223, 15.394], [3.646, 1.754, 14.284]]}, "run_times": ["melt and quench of 2 cells with the learned potential PET-MAD, 64 runs (164 atoms): 4,088 to 6,541 s each on 4 vCPUs (AMD EPYC).", "r²SCAN relaxation in VASP, 127 runs (164 atoms): 902 to 9,894 s each on 16 vCPUs (AMD EPYC, Intel Xeon).", "HSE06 single point in VASP, 4 runs (164 atoms): 1,234 to 2,274 s each on 16 vCPUs (AMD EPYC).", "r²SCAN relaxation in VASP, with no result as it passed its time limit: 24,004 s on 16 vCPUs (AMD EPYC)."]}